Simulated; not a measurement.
{"formula": "RbHfF5", "space_group": "Cmce", "property": "point defect", "of": {"defect": "Sr on Rb's site"}, "method": {"name": "r²SCAN supercell at one k-point, searched from several starting structures in PBEsol, corrected for its size, and set against HSE06's band edges", "program": "VASP 6.6.1, with our DFT code for the band edges and the permittivity, and pydefect 0.10.1 for the correction"}, "notes": ["Charges from +1 to −1 were calculated, in a supercell of 84 atoms whose images lie 11.1 Å apart. There, at one mean-value k-point, away from Γ, VASP relaxed eleven defect structures with PBEsol, and then, with r²SCAN, the best at each charge that the defect held. A relaxation stops, often at its first step in the second functional, once it is predicted to gain under 4 meV more in the first or 8 meV in the second, and that gain is counted. One that runs out of steps may have up to 50 meV left. The size correction (after Kumagai and Oba) uses a static permittivity of 6.3 to 9.2 by axis.", "The remaining notes are on the crystal's structure and ground state.", "The gap of a halide in r²SCAN is typically 25 to 35% too narrow, by our tests."], "caution": "Some of these results are doubtful; see the notes after them.", "values": {"host_band_gap_eV": 9.11, "stable_charges": [1, 0], "further_charges_may_be_stable": true, "transition_levels": [{"charges": "+1/0", "above_valence_band_eV": 7.31, "below_conduction_band_eV": 1.81, "kind": "electron localised at the defect"}], "formation_energy_with_fermi_level_at_valence_band_top_eV": {"+1": -5.99, "0": 1.32}, "formation_energy_with_fermi_level_in_mid_gap_eV": -1.43, "growth_for_these_energies": {"favours_the_defect": "most", "chemical_potentials_from_elements_at_0_K_eV": {"Sr": -2.59, "Rb": -1.28}, "in_equilibrium_with": ["elemental Hf", "solid Sr₅Hf₃F₂₂ (structure by analogy)", "solid SrHfF₆ from OQMD"]}, "unpaired_electrons": {"+1": 0, "0": 1}, "capture_of_a_carrier": {"charge_before": 0, "captures": "hole", "zero_phonon_line_eV": 7.31, "relaxation_energy_eV": 1.55, "mean_phonon_energy_meV": 56, "huang_rhys_factor": 27.6, "classical_barrier_to_nonradiative_capture_eV": 5.33, "emission_peak_if_radiative_eV": 5.76, "emission_width_at_300_K_eV": 0.78}}, "structure": {"cell": {"a": 13.326, "b": 7.921, "c": 7.917}, "sites": [["Rb", "8d", 0.2033, 0, 0], ["Hf", "8f", 0, 0.1621, 0.3385], ["F", "8d", 0.4121, 0, 0], ["F", "8f", 0, 0.063, 0.7907], ["F", "8f", 0, 0.2096, 0.0643], ["F", "16g", 0.1443, 0.2142, 0.2895]], "relaxed_in": "r²SCAN", "starting_structure": "a measured one from the Crystallography Open Database"}, "ground_state": {"method": "r²SCAN", "program": "our DFT code", "energy_above_hull_meV_per_atom": 0, "magnetic_order": "none"}, "notes_on_the_results": {"notes": ["Aligned by the mean electrostatic potential, HSE06's valence-band top lies 1.06 eV below r²SCAN's, and its conduction-band bottom 0.60 eV above r²SCAN's, whose gap is 7.46 eV with the supercell's settings. These values leave out spin–orbit coupling, which narrows the ground state's gap by 0.03 eV. Unless it is said below, a deep level stays put while those edges move, so its depth changes by that edge's shift.", "At the level (+1/0) the electron is localised on a single Hf (one with 8 F neighbours). Its energy is taken from the orbital that it fills, in the distorted cell with that orbital empty, since r²SCAN would spread it out, and moves with the conduction-band bottom from r²SCAN to HSE06. It isn't known whether the defect can turn negative, since no starting structure put a second electron into the first one's distortion.", "At a charge of +1, it has 7 F at 2.49 to 2.98 Å, where Rb had 11 F at 2.78 to 3.22 Å (of which 4 F are now 3.42 to 3.47 Å away). At a charge of 0 the defect has the localised electron. 84% of its orbital is on one Hf. The Hf's 8 bonds to F, of 1.99 to 2.20 Å, lengthen by between 0.02 and 0.14 Å.", "At a charge of 0 the defect can capture a hole from the valence-band top, which frees 7.31 eV. The atoms then move, by 4.7 amu^½ Å in mass-weighted distance, and give 1.55 eV to phonons, so the emission peaks at 5.76 eV. Of that relaxation, 0.54 eV is the correction for the cell's size, mostly for the ions' polarisation beyond it. The motion and its forces are only those within the cell. By the forces that set off that motion, the phonons' mean energy is 56 meV, and so the Huang–Rhys factor is 28. That makes the band 0.70 eV wide at half its height in the cold, and 0.78 eV at 300 K. The two states' parabolas cross 5.3 eV up, which is the classical barrier to capture without light. Any error in HSE06's gap passes into these energies. Stiff modes rule the phonons' mean energy, so the Huang–Rhys factor is a lower bound. The hole is taken from its band's edge, though by this method it first traps itself in this crystal, by 2.23 eV, which would lower the zero-phonon line by as much. In our tests in GaN, this method's emission peaks were 0.15 to 0.9 eV too low.", "At a charge of −1 the extra electrons spread widely from each of the search's usual starting structures that settled in PBEsol, whose conduction band lies too low. So four distorted starting structures were relaxed again at a k-point where that band lies 0.09 eV higher. None gave a settled structure with those electrons localised in the gap. A DX centre isn't ruled out.", "By this method an electron also traps itself in the perfect crystal, by 1.10 eV, so no more than the rest of its depth binds it to the defect.", "F₂ is taken as no richer than at 1000 K and 1 bar, and all else is at 0 K. With the Fermi level less than 5.99 eV above the valence-band top its energy is below zero, so it would form until it had pushed the Fermi level back.", "Only the nearest neighbours are listed, so longer bonds may be left out. HSE06 often makes so wide a gap too narrow, by a few tenths of an eV or, in the widest, by over 2 eV, so levels may lie further from one edge or both than is given, and one just inside the true gap may be missed. The edges' error also passes into the formation energies of charged states, and of those with a shallow or localised carrier.", "The remaining notes are on the crystal's structure and ground state.", "The crystal's relaxation began in space group P2_1/c with 28 atoms in the primitive cell, and ended within 0.03 Å of the higher symmetry of space group Cmce."], "on_the_method": {"known_error": "Twenty donors' levels were 0.15 eV from measured ones on average, but the seven deeper than 0.1 eV were 0.4 off and the worst 1.4; formation energies were 0.5 eV off for Schottky and Frenkel pairs, nearly all in halides, and a like calculation of neutral oxygen vacancies was 0.8 eV off."}}, "run_times": {"this_property": ["Our DFT code, r²SCAN single point (28 atoms, 3×3×3 k-mesh): 22 s on 4 vCPUs (Intel Xeon).", "Our DFT code, r²SCAN single point (28 atoms, 90 k-points): 8 s on 16 vCPUs (AMD EPYC).", "Our DFT code, HSE06 single point with band energies (28 atoms, 20 k-points, bands at 3 k-points): 3.7 min on 16 vCPUs (AMD EPYC).", "Our DFT code, r²SCAN single point with band energies (28 atoms, 48 k-points, bands at 4 k-points): 14 s on 16 vCPUs (Intel Xeon).", "Our DFT code, r²SCAN DFPT Γ-point phonons, permittivity and Born charges with their ground state (28 atoms, 3×3×3 k-mesh, further k-points of its own for the field's response): 77 s on 16 vCPUs (AMD EPYC).", "pydefect, finite-size charge corrections, 18 runs: 2 to 4 s each on 4 vCPUs, summing to 42 s.", "Its runs, timed or not, include those on the perfect crystal, and any on an element, but not those behind its hull of competing phases."]}}